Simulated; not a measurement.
{"what": "Modifying a surface, as before an etch: O replaced by 2 F, on fluorinated anatase TiO₂(001), with 4.7 terminal F per nm²", "coverage": "6 exchanges in the cell, which is 4.7 per nm², or 2/3 for each (1×1) cell of the unreconstructed face", "series": "The coverage changes, through 1, 2, 3, 4 and 6 in the cell.", "method": "Plane-wave PAW DFT in our DFT code, with a smooth cutoff centred on 570 eV, a Γ-centred 2×2 mesh, a dipole correction, and Gaussian smearing of 0.02 eV, extrapolated to zero. Slabs and gases were relaxed in r²SCAN+rVV10. RPBE, rev-vdW-DF2 and HSE06 are single points on the r²SCAN+rVV10 structures and lattice, and of those only rev-vdW-DF2 has dispersion. The cell keeps the untreated lattice, so a modified layer can be strained. Energies have no zero-point, thermal or spin–orbit terms, and none is a barrier. Each slab's energy had a search for lower electronic states, spin-polarised ones included (a lighter one in HSE06). Each gas is the lowest of a few shapes, in each functional's own lowest spin, which needn't be the measured ground state.", "starting_surface": "Ti₃₆F₁₂O₆₆, over 128.3 Å². The slab was cut from the bulk crystal, with 4 trilayers, of which the lowest 2 are held. In every third row of its Ti–O–Ti bridges each O was exchanged for two F, at places that were sought with the learned potential PET-MAD and ranked in r²SCAN+rVV10. Its back has the same ending, which is held too. The spacing of the opened rows is this cell's, and the slab leaves out the real clean face's reconstruction.", "search": "Basin hopping with short anneals, on the learned potentials PET-MAD-XS and PET-MAD-S (1.6), which have no spin, tried 16,800 structures, with the added atoms on the surface, in its bonds and beneath it. From the lowest, 200 more were tried on another learned potential. The lowest structures from other starting surfaces were also tried here, first on a learned potential. The structure shown was missed by this coverage's own search, and taken from a slab with the same free atoms, which had been reached from another starting surface. The surface's own atoms could move, but none was added or lost beyond the exchange, which fixes only the net composition. A structure didn't count if a molecule had come off, if two like added atoms had bonded, if one lay among the held atoms, or if it stood over 6 Å above the starting top. DFT calculated 21 of them and relaxed 19, with PET-MAD-S choosing the optimiser's steps. The lowest in this cell needn't be the real surface's form, nor one that it can reach.", "known_errors": "This surface's values haven't been checked against measurements. On elemental metals, r²SCAN+rVV10 overbound 14 measured adatoms by a mean 12% of their bonds (0.41 eV), and RPBE erred by 5%. Against nine measured enthalpies of reactions among main-group gases, the bare electronic energies were off by a mean 2% (0.16 eV) in r²SCAN+rVV10, 8% in RPBE, 5% in rev-vdW-DF2 and 2% in HSE06. Against four of tungsten's fluorides, which also lack spin–orbit coupling, r²SCAN+rVV10 overbound by a mean 7% (0.9 eV). Removal energies haven't been checked against measurements, and aren't etch rates. They can jump by several eV between coverages, with how well the hole heals. Of about 1,600 whose remaining atoms another calculation also reached, a fifth were over 10% lower with the rest in its lowest known form. RPBE's removal energies can be far below the others'. In one test each on Si, TiN and HfO₂, relaxing the slabs in RPBE at its own volume raised them by 1, 5 and 19% (up to 0.65 eV), which closed under a fifth of that difference. A second search, twice as hard and from another seed, ended over 0.05 eV a cell above or below the first in 3 of 78 plain overlayers, and in 33 of 76 rebuilt layers. Those 33 differed by a median 3% of the mean reaction energy (0.04 eV), and four by over 10%. On the same structures and one k-point, VASP differed from our DFT code by a mean 0.7% in both 173 reaction energies (0.01 eV) and 100 removal energies (0.03 eV). Lower structures can still have been missed. A rebuilt layer's shift of levels depends on the structure that its search ended in, which all the methods share. In 76 such layers a second search moved it by a mean 22% (0.24 eV) in r²SCAN+rVV10, and by up to 2 eV, with a change of sign. It moved 78 plain overlayers' shifts by a mean 4%, and seven of those by 0.05 to 0.5 eV.", "lowest_structure_in_r²SCAN+rVV10": "Back bonds broken in the cell, besides those of the atoms that were exchanged: 1. Added atoms that lie beneath a neighbour: 3. New bonds among the surface's own atoms: 1 Ti–O.", "reaction_energies_eV (negative is downhill)": [{"reaction": "O(surface) + 2 HF(g) → 2 F(surface) + H₂O(g)", "mean_from_the_starting_surface": {"r²SCAN+rVV10": -1.51, "RPBE": -0.87, "rev-vdW-DF2": -1.25, "HSE06": -1.16}, "methods_on_its_sign": "they agree", "mean_from_4_to_6_in_the_cell": {"r²SCAN+rVV10": -1.48, "RPBE": -0.99, "rev-vdW-DF2": -1.25, "HSE06": -1.21}}, {"reaction": "O(surface) + F₂(g) → 2 F(surface) + 1/2 O₂(g)", "mean_from_the_starting_surface": {"r²SCAN+rVV10": -4.65, "RPBE": -3.91, "rev-vdW-DF2": -4.24, "HSE06": -4.36}, "methods_on_its_sign": "they agree"}], "taking_off_an_atom": {"about": "The energy to take one atom of the surface into the gas, alone or with ligands from within 5 Å. PET-MAD-S ranked up to 12 unlike atoms that have enough within that reach, mostly with only their own and the nearest others, and DFT relaxed what the easiest of those left behind. That had no further search, so each value is an upper bound on its reaction's energy in this cell. A lone atom was taken from a modified site. Bonds and moves are net changes, since a like atom can drop into the hole. Only these products were tried.", "from_this_surface": [{"leaves_as": "TiF₄(g)", "its_unpaired_electrons_in_r²SCAN+rVV10": 0, "energy_eV": {"r²SCAN+rVV10": 3.97, "RPBE": 0.94, "rev-vdW-DF2": 3.05, "HSE06": 2.7}, "methods_on_the_sign": "they agree", "bonds_cut": {"Ti–O": 2, "Ti–F": 4}, "its_ligands": "It had 4 of its 4 ligands already.", "atoms_tried": 2, "largest_move_of_the_rest_Å": 0.81}]}, "the_modified_layer": {"about": "All in r²SCAN+rVV10, as means over each group. For the surface's own atoms, two numbers are the values before and after the modification. Bonds are judged by distance. A back bond joins two of the starting surface's atoms, other than H and terminal groups, and counts as broken once it's 25% longer or another atom has gone into it. ICOHP (more negative for a stronger covalent bond, and not a bond energy) and the bond order ICOBI come from our DFT code's own, still provisional projection, and compare only between bonds of the same elements. Bader's charges are left out where their basins are in doubt. Löwdin's depend on the projection, and show only trends.", "added_atoms": [{"atoms": "6 F, bonded to 2 Ti", "height_over_those_Å": -0.29, "Bader_charge_e": -0.72, "Löwdin_charge_e": -0.47, "F–Ti": {"length_Å": 1.965, "range_Å": [1.87, 2.05], "ICOHP_eV": -3.37, "ICOBI": 0.39}}, {"atoms": "3 F, bonded to 3 Ti, with at least one of those over 0.6 Å above it", "height_over_those_Å": -0.58, "Bader_charge_e": -0.77, "Löwdin_charge_e": -0.51, "F–Ti": {"length_Å": 2.106, "range_Å": [2.04, 2.23], "ICOHP_eV": -2.27, "ICOBI": 0.24}}, {"atoms": "3 F, bonded to 1 Ti", "height_over_those_Å": 1.71, "Bader_charge_e": -0.57, "Löwdin_charge_e": -0.35, "F–Ti": {"length_Å": 1.743, "ICOHP_eV": -6.66, "ICOBI": 1.0}}], "lowest_and_highest_added_atom_over_the_starting_top_Å": [-3.64, 0.33], "mean_distance_to_the_nearest_like_added_atom_Å": {"F": 2.65}, "the_surface's_atoms": [{"atoms": "10 Ti, bonded to 1 F of the added atoms", "rise_Å": 0.01, "Bader_charge_e": [2.36, 2.38], "change_of_Löwdin_charge_e": 0.02, "back_bonds_an_atom": {"before": 5.2, "kept": 4.5, "lost_in_the_exchange": 0.7, "new": {"O": 0.1}}, "kept_back_bonds": {"to": "O", "length_Å": [1.946, 1.942], "ICOHP_eV": [-4.25, -4.39], "ICOBI": [0.626, 0.65]}}, {"atoms": "2 Ti, bonded to 2 F of the added atoms", "rise_Å": 0.23, "Bader_charge_e": [2.32, 2.4], "change_of_Löwdin_charge_e": 0.08, "back_bonds_an_atom": {"before": 5.0, "kept": 4.0, "lost_in_the_exchange": 1.0}, "kept_back_bonds": {"to": "O", "length_Å": [1.894, 1.971], "ICOHP_eV": [-4.74, -4.13], "ICOBI": [0.7, 0.617]}}, {"atoms": "2 Ti, bonded to 3 F of the added atoms", "rise_Å": 0.03, "Bader_charge_e": [2.35, 2.46], "change_of_Löwdin_charge_e": 0.1, "back_bonds_an_atom": {"before": 4.0, "kept": 2.0, "lost_in_the_exchange": 2.0}, "kept_back_bonds": {"to": "O", "length_Å": [1.952, 1.922], "ICOHP_eV": [-4.09, -4.49], "ICOBI": [0.595, 0.692]}}, {"atoms": "1 Ti, bonded to 4 F of the added atoms", "rise_Å": 0.22, "Bader_charge_e": [2.32, 2.46], "change_of_Löwdin_charge_e": 0.16, "back_bonds_an_atom": {"before": 5.0, "kept": 2.0, "broken": 1.0, "lost_in_the_exchange": 2.0}, "kept_back_bonds": {"to": "O", "length_Å": [1.921, 1.92], "ICOHP_eV": [-4.33, -4.5], "ICOBI": [0.609, 0.694]}}], "broken_back_bonds_in_the_cell": 1}, "levels_eV": {"about": "The edges are the highest filled and lowest empty levels on the mesh, from the vacuum over the top face. The whole slab's are often states of its untreated back, so the upper half's take only levels with a third or more of their weight above about the starting slab's middle, and can jump by 1 eV or more as a level crosses that share. They are a thin slab's, which may be surface states, and aren't the bulk's ionisation energy or electron affinity.", "edges": {"r²SCAN+rVV10": {"before": {"whole_slab": [-8.92, -6.04], "upper_half": [-8.92, -6.04]}, "after": {"whole_slab": [-9.42, -6.64], "upper_half": [-9.42, -6.64]}}, "HSE06": {"before": {"whole_slab": [-9.75, -5.72], "upper_half": [-9.75, -5.72]}, "after": {"whole_slab": [-10.28, -6.39], "upper_half": [-10.28, -6.39]}}}, "rise_of_the_vacuum_level_over_the_held_atoms'_potential": {"r²SCAN+rVV10": 0.59, "RPBE": 0.58, "rev-vdW-DF2": 0.56, "HSE06": 0.66}}, "other_structures": {"others_that_r²SCAN+rVV10_relaxed_to_within_0.01_to_0.2_eV_a_cell": 0, "some_with_other_sites_or_bonds (which needn't be the next lowest)": [{"r²SCAN+rVV10_energy_above_this_one_eV_a_cell": 0.35, "added_atoms": "7 F bonded to 2 Ti; 3 F bonded to 1 Ti; 2 F bonded to 3 Ti, with at least one of those over 0.6 Å above it. Broken bonds of the surface's own: 0."}, {"r²SCAN+rVV10_energy_above_this_one_eV_a_cell": 0.83, "added_atoms": "9 F bonded to 2 Ti; 3 F bonded to 1 Ti. Broken bonds of the surface's own: 0."}]}, "structure": {"about": "Relaxed in r²SCAN+rVV10, in Cartesian Å, and without its 36 deepest atoms.", "cell": [[11.325, 0.0, 0.0], [0.0, 11.325, 0.0], [0.0, 0.0, 30.0]], "added": ["F 11.32 1.85 12.45", "F 7.61 1.53 12.43", "F 3.71 2.17 12.43", "F 7.56 11.25 10.44", "F 11.30 11.32 10.44", "F 3.75 3.77 10.43", "F 3.79 7.48 10.43", "F 7.53 7.54 10.43", "F 0.01 3.70 10.43", "F 7.54 9.39 8.49", "F 11.32 1.85 8.49", "F 3.77 5.62 8.48"], "others": ["F 7.54 9.39 12.45", "F 3.77 5.62 12.43", "F 11.26 9.71 12.43", "F 3.83 9.08 12.43", "F 7.48 5.94 12.42", "F 0.06 5.30 12.41", "O 11.32 7.51 10.86", "O 7.55 3.74 10.86", "O 3.77 11.28 10.86", "Ti 11.33 9.28 10.73", "Ti 7.54 1.96 10.73", "Ti 3.76 9.51 10.73", "Ti 3.78 1.74 10.73", "Ti 11.32 1.85 10.72", "Ti 7.54 9.40 10.72", "Ti 7.55 5.51 10.72", "Ti 11.31 5.73 10.72", "Ti 3.77 5.62 10.71", "O 1.88 9.39 10.24", "O 5.66 1.85 10.24", "O 9.43 5.62 10.22", "O 5.70 9.40 10.19", "O 1.84 1.85 10.19", "O 9.39 9.38 10.19", "O 9.48 1.86 10.19", "O 1.93 5.63 10.17", "O 5.61 5.61 10.17", "O 3.76 9.44 8.60", "O 0.01 9.33 8.60", "O 3.78 1.80 8.60", "O 7.53 1.91 8.60", "O 11.31 5.68 8.58", "O 7.56 5.56 8.58", "Ti 5.66 1.86 8.25", "Ti 1.88 9.38 8.25", "Ti 9.43 5.62 8.24", "Ti 2.02 1.86 8.24", "Ti 5.52 9.38 8.24", "Ti 9.57 9.38 8.24", "Ti 9.29 1.87 8.24", "Ti 5.80 5.62 8.22", "Ti 1.74 5.62 8.22", "O 9.43 11.28 7.87", "O 1.84 11.29 7.87", "O 5.70 11.28 7.87", "O 5.66 7.50 7.83", "O 1.88 3.74 7.83", "O 9.39 7.50 7.82", "O 1.93 7.50 7.82", "O 9.48 3.74 7.82", "O 5.61 3.74 7.82", "O 9.43 9.40 6.27", "O 5.66 9.40 6.27", "O 1.88 9.40 6.27", "O 1.88 1.85 6.27", "O 5.66 1.85 6.27", "O 9.43 1.85 6.27", "O 5.66 5.62 6.23", "O 1.88 5.62 6.23", "O 9.43 5.62 6.23", "Ti 5.66 11.29 5.90", "Ti 1.88 11.29 5.90", "Ti 9.43 11.29 5.90", "Ti 5.66 7.50 5.81", "Ti 1.88 7.50 5.81", "Ti 9.43 7.50 5.81", "Ti 9.43 3.74 5.81", "Ti 1.88 3.74 5.81", "Ti 5.66 3.74 5.81", "O 3.77 11.28 5.50", "O 7.54 11.28 5.50", "O 11.32 11.28 5.50"]}, "run_times": ["r²SCAN+rVV10 relaxation of the starting surface in our DFT code, with other functionals' single points (114 atoms): 867 s on 16 vCPUs (AMD EPYC).", "r²SCAN+rVV10 relaxations of a gas in our DFT code, with other functionals' single points, 5 runs (2 to 5 atoms): 143 to 1,851 s each on 8 vCPUs (AMD EPYC).", "relaxations with the treatment undone, on the learned potential PET-MAD-S (1.6): 131 s on 16 vCPUs (AMD EPYC).", "HSE06 single points in our DFT code, from r²SCAN+rVV10's states (114 atoms): 2,371 s on 32 vCPUs (Intel Xeon).", "basin hopping on the learned potentials PET-MAD-XS and PET-MAD-S (1.6), 2 runs (120 atoms): 2,336 to 3,563 s each on 16 vCPUs (AMD EPYC, Intel Xeon).", "random changes to structures, with no calculation: 8 s on 4 vCPUs (Intel Xeon).", "relaxations with a learned potential, and not DFT, 2 runs (120 atoms): 3 to 32 s each on one shared H100.", "r²SCAN+rVV10 relaxations of a coverage's candidates in our DFT code, with other functionals' single points, 2 runs (120 atoms): 554 to 3,189 s each on 16 vCPUs (AMD EPYC).", "r²SCAN+rVV10 relaxations of the surfaces that products leave behind, in our DFT code, with other functionals' single points (115 atoms): 508 s on 16 vCPUs (AMD EPYC).", "HSE06 single points in our DFT code, from r²SCAN+rVV10's states (120 atoms): 82 s on one H100."]}